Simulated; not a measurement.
{"formula": "TaNb5Ru4", "space_group": "C2/m", "property": "Mössbauer parameters", "of": {"nucleus": "99Ru"}, "method": {"name": "r²SCAN", "program": "dft", "known_error": "In our tests its isomer shifts missed 11 measured ones by 0.06 mm/s on average, of a range of 1.9."}, "notes": ["The parameters are for atoms at rest. Velocities are for the γ ray of 89.4 keV. The coupling is eQVzz, for the excited level's tabulated quadrupole moment Q of +231 mb (Stone, IAEA, INDC(NDS)-0833, 2021). A site's number counts its element's sites in the structure's order.", "The isomer shift is against Ru metal, from the density at the nucleus by a straight line that is fitted to the measured shifts of 11 sites. Four of those are complex ions, which we calculated in salts of our own choice. We haven't compared this nucleus's calculated couplings with measured ones.", "Spin–orbit coupling is left out, which can move the gradients at and beside Ta. In our tests it moved some heavy elements' by next to nothing, and Bi's in Bi₂Se₃ by over half."], "values": {"sites": {"Ru1": {"isomer_shift_mm_per_s": 0.02, "quadrupole_coupling_mm_per_s": -0.28, "Vzz_1e21_V_per_m2": -3.55, "asymmetry": 0.11, "Vzz_axis": "at 55° to its shortest bond (to Nb)"}, "Ru2": {"isomer_shift_mm_per_s": 0.04, "quadrupole_coupling_mm_per_s": 0.31, "Vzz_1e21_V_per_m2": 4.06, "asymmetry": 0.07, "Vzz_axis": "at 56° to its shortest bond (to Nb)"}}, "mean_isomer_shift_mm_per_s": 0.03}, "structure": {"cell": {"a": 13.473, "b": 4.481, "c": 5.536, "beta": 105.87}, "sites": [["Ta", "2a", 0, 0, 0], ["Nb", "2c", 0, 0, 0.5], ["Nb", "4i", 0.1985, 0, 0.798], ["Nb", "4i", 0.4007, 0, 0.5997], ["Ru", "4i", 0.202, 0, 0.2975], ["Ru", "4i", 0.3985, 0, 0.0903]], "relaxed_in": "r²SCAN", "starting_structure": "a calculated one from the Alexandria database"}, "ground_state": {"method": "r²SCAN", "program": "dft", "energy_above_hull_meV_per_atom": 24, "magnetic_order": "none"}, "notes_on_the_results": {"notes": ["By Löwdin's projections, Ru1's d orbitals hold 7.29 electrons, and dxy + dx²−y² − (dxz + dyz)/2 − dz² is −0.03, with z along the axis of Vzz; Ru2's d orbitals hold 7.28 electrons, and dxy + dx²−y² − (dxz + dyz)/2 − dz² is +0.04, with z along the axis of Vzz. These counts move charge from anions to cations, so they compare only between sites with like neighbours, and to about 0.03 electron. A positive imbalance makes Vzz more positive, but uneven p orbitals, which aren't counted, often outweigh it."]}, "run_times": {"this_property": ["r²SCAN single point with electric field gradients, 2 runs (10 atoms): 20 s (1,296 k-points) and 34 s (2,700 k-points) on 16 vCPUs (AMD EPYC).", "r²SCAN single point (10 atoms, 588 k-points): 16 s on 16 vCPUs (AMD EPYC).", "Together these used 19 vCPU-minutes."]}}